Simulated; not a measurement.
{"formula": "NbIrZn2", "space_group": "Pmmn", "property": "relaxed structure and formation energy", "method": {"name": "r²SCAN", "program": "dft", "known_error": "On alloys and other crystals with few anions or none in our tests, it missed measured formation enthalpies by 0.05 eV per atom and volumes by 1.5% on average. Its competing phases and elements may have used any of our builds. Put on one zero, their energies agreed within 0.13 meV per atom in nine of ten, but about one magnetic run in fifty ended in another state."}, "notes": ["A learned potential took the relaxation's first steps, and DFT finished it. No distortion of lower symmetry was looked for, except any that an order of spins or orbitals brings, so the crystal may be unstable against one.", "The values with spin–orbit coupling rest on a further run, with no atom moved. All the others leave it out.", "The hull is built from a list of measured and predicted phases of these elements, in the same method. Most of those were relaxed by a learned potential and then loosely by DFT, which in a few left the potential's cell as it was.", "In our tests the cohesive energies of 22 transition metals missed by 0.4 eV per atom on average, and a compound carries its elements' errors in proportion.", "The states at the Fermi level are averaged over about 0.1 eV.", "The formation energy is relative to bcc Nb, fcc Ir and hcp Zn.", "Our list of phases has no other structure of this formula, so none was compared."], "structure": {"origin_choice": 2, "cell": {"a": 4.275, "b": 5.445, "c": 5.233}, "sites": [["Nb", "2a", 0.25, 0.25, 0.0785], ["Ir", "2b", 0.25, 0.75, 0.1962], ["Zn", "4e", 0.25, 0.5082, 0.6318]], "relaxed_in": "r²SCAN", "before_relaxation": {"source": "a calculated one from the Alexandria database", "space_group": "Pmmn", "origin_choice": 2, "cell": {"a": 4.33, "b": 5.501, "c": 5.25}, "sites": [["Nb", "2a", 0.25, 0.25, 0.0809], ["Ir", "2b", 0.25, 0.75, 0.1937], ["Zn", "4e", 0.25, 0.5084, 0.6333]]}}, "values": {"formation_energy_eV_per_atom": -0.366, "energy_above_hull_meV_per_atom": 19, "cohesive_energy_eV_per_atom": 4.49, "band_gap_eV": 0.0, "states_at_fermi_level_per_eV_per_atom": 0.25, "unenhanced_sommerfeld_coefficient_mJ_per_K2_per_mol_of_atoms": 0.6, "density_g_per_cm3": 11.34, "volume_Å3_per_atom": 15.23, "magnetic_order": "none", "formation_energy_with_spin_orbit_eV_per_atom": -0.366, "band_gap_with_spin_orbit_eV": 0.0, "states_at_fermi_level_with_spin_orbit_per_eV_per_atom": 0.26, "dimensions_of_bonding": 3, "is_polar": false, "nearest_neighbours_Å": {"Zn–Zn": 2.55, "Nb–Ir": 2.58}, "neighbours": {"Nb": "4 Ir (2 at 2.58 and 2 at 2.79 Å) and 8 Zn (2 at 2.73, 4 at 2.93 and 2 at 3.22 Å)", "Ir": "4 Nb (2 at 2.58 and 2 at 2.79 Å) and 8 Zn (2 at 2.63, 4 at 2.71 and 2 at 3.23 Å) [distorted anticuboctahedron]", "Zn": "4 Zn (2 at 2.55, 1 at 2.63 and 1 at 2.81 Å), 4 Ir (1 at 2.63, 2 at 2.71 and 1 at 3.23 Å) and 4 Nb (1 at 2.73, 2 at 2.93 and 1 at 3.22 Å) [distorted anticuboctahedron]"}, "shortest_distances_of_other_pairs_Å": {"Nb–Nb": 3.56}, "lowest_mixture_of_other_formulas": [{"formula": "NbIrZn", "space_group": "P-62m", "share_of_atoms": 0.65, "formation_energy_eV_per_atom": -0.475, "structure_is_from": "Alexandria"}, {"formula": "Ir2Zn11", "space_group": "I-43m", "share_of_atoms": 0.217, "formation_energy_eV_per_atom": -0.225, "structure_is_from": "the Materials Project"}, {"formula": "NbZn3", "space_group": "Pm-3m", "share_of_atoms": 0.133, "formation_energy_eV_per_atom": -0.203, "structure_is_from": "the Materials Project"}], "energy_above_that_mixture_meV_per_atom": 19}, "notes_on_the_results": {"notes": ["No lower state came from starting with parallel spins.", "Its electrons could fill whole bands, but these overlap the next by at least 0.98 eV."]}, "run_times": {"relaxation_and_ground_state": ["The learned potential PET-MAD, first guess at the structure, which DFT may not use (8 atoms): 13 s on 4 vCPUs (AMD EPYC).", "r²SCAN single point, 5 runs (8 atoms): from 8 s (280 k-points, spin-polarised, light settings) to 13 s (280 k-points, light settings) on 4 vCPUs, summing to 52 s.", "r²SCAN relaxation, 2 runs (8 atoms): 11 s (300 k-points, 7 steps) and 12 s (756 k-points, 5 steps) on 16 vCPUs (AMD EPYC).", "r²SCAN single point with band energies (8 atoms, 384 k-points, bands at 300 k-points): 8 s on 16 vCPUs (AMD EPYC).", "r²SCAN single point with density of states (8 atoms, 224 k-points, 1,792-point k-mesh for the density of states): 6 s on 16 vCPUs (AMD EPYC).", "r²SCAN+SOC single point with density of states (8 atoms, 224 k-points, 1,792-point k-mesh for the density of states): 40 s on 16 vCPUs (AMD EPYC).", "Together these used 25 vCPU-minutes."]}}